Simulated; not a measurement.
{"formula": "NbVCo2Si2", "space_group": "Pm", "property": "Bader charges", "method": {"name": "r²SCAN, with Bader's analysis of the density", "program": "our DFT code", "known_error": "In our tests on over 100 crystals, our DFT code's and VASP's mean charges of an element differed by 0.01 e in the median, and by about 0.3 e at most, in perchlorates, where our DFT code's match a calculation with all the electrons."}, "notes": ["Sites are numbered by element in the order of the structure's list, and are given only where an element's atoms differ by 0.05 e or more.", "A Bader charge is not an oxidation state: in a salt it's usually smaller, and in an alloy it also counts how the atoms share the space.", "Our own script averages the atoms' charges, and gives any maximum of the density on a bond between two like atoms of a non-metal or metalloid to those atoms.", "The remaining notes are on the crystal's structure and ground state.", "r²SCAN puts the magnetic metals Cr, Fe and Co too low in energy beside many of their compounds, so one that has been made can seem unstable, most of all where that element is among its competing phases.", "In an intermetallic compound, boride, carbide or silicide of a transition metal, the gap in r²SCAN can be too wide as well as too narrow."], "values": {"mean_charges_e": {"Nb": 1.3, "V": 1.18, "Co": -1.05, "Si": -0.2}, "charges_of_unlike_sites_e": {"Si1": -0.11, "Si2": -0.25, "Si3": -0.12, "Si4": -0.15, "Si5": -0.34, "Si6": -0.19, "Si7": -0.24, "Si8": -0.18}, "mean_basin_volumes_Å3": {"Nb": 13.3, "V": 10.1, "Co": 14.2, "Si": 15.6}}, "structure": {"cell": {"a": 7.775, "b": 3.885, "c": 11.655, "beta": 109.44}, "sites": [["Nb", "1a", 0, 0, 0], ["Nb", "1a", 0.2495, 0, 0.4973], ["Nb", "1a", 0.5023, 0, 0.0011], ["Nb", "1b", 0.124, 0.5, 0.7471], ["V", "1a", 0.7495, 0, 0.4987], ["V", "1b", 0.3763, 0.5, 0.2513], ["V", "1b", 0.6264, 0.5, 0.7485], ["V", "1b", 0.8758, 0.5, 0.2504], ["Co", "1a", 0.0528, 0, 0.6186], ["Co", "1a", 0.3169, 0, 0.1307], ["Co", "1a", 0.5682, 0, 0.6245], ["Co", "1a", 0.8156, 0, 0.1315], ["Co", "1b", 0.1857, 0.5, 0.3686], ["Co", "1b", 0.4434, 0.5, 0.8713], ["Co", "1b", 0.6866, 0.5, 0.3747], ["Co", "1b", 0.9301, 0.5, 0.8716], ["Si", "1a", 0.1255, 0, 0.2493], ["Si", "1a", 0.3822, 0, 0.7476], ["Si", "1a", 0.6277, 0, 0.2549], ["Si", "1a", 0.868, 0, 0.7458], ["Si", "1b", 0.2527, 0.5, 0.0034], ["Si", "1b", 0.5067, 0.5, 0.4992], ["Si", "1b", 0.7517, 0.5, 0.0021], ["Si", "1b", 0.991, 0.5, 0.4936]], "relaxed_in": "r²SCAN", "starting_structure": "a calculated one from the Open Quantum Materials Database"}, "ground_state": {"method": "r²SCAN", "program": "our DFT code", "energy_above_hull_meV_per_atom": 56, "magnetic_order": "none"}, "run_times": {"this_property": ["Our DFT code, r²SCAN single point with Bader charges (24 atoms, 120 k-points): 65 s on 16 vCPUs (AMD EPYC)."]}}